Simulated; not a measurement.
{"formula": "ZnBeSe2", "space_group": "Pna2_1", "property": "spin–orbit splittings at the band edges", "method": {"name": "r²SCAN with spin–orbit coupling", "program": "dft", "known_error": "In our tests on 11 semiconductors with no atom heavier than tellurium, r²SCAN's split-off energies were typically 5% under the measured ones (in Carrier and Wei, arXiv:cond-mat/0403409), while its gaps are usually too narrow, and its spin splittings have had only one test against measurement (Sakano et al., arXiv:1205.3005)."}, "notes": ["The bands, and so the gap, were made self-consistent with spin–orbit coupling, with no atom moved.", "The remaining notes are on the crystal's structure and ground state.", "The gap in r²SCAN is typically 20 to 30% too narrow, by our tests."], "values": {"r²SCAN_gap_without_the_coupling_eV": 3.17, "r²SCAN_gap_with_the_coupling_eV": 3.04, "valence_top_at": "Γ", "conduction_bottom_at": "Γ", "valence_split_off_energy_eV": 0.4, "valence_spin_splitting_meV": 0, "valence_spin_splitting_coefficient_α_eV_Å": "under 0.05", "conduction_spin_splitting_meV": 0, "conduction_spin_splitting_coefficient_α_eV_Å": "under 0.05"}, "structure": {"cell": {"a": 6.584, "b": 7.651, "c": 6.283}, "sites": [["Zn", "4a", 0.0872, 0.1239, 0], ["Be", "4a", 0.0776, 0.6255, 0.0015], ["Se", "4a", 0.0683, 0.6108, 0.6435], ["Se", "4a", 0.0976, 0.1392, 0.6108]], "relaxed_in": "r²SCAN", "starting_structure": "a calculated one from the Alexandria database"}, "ground_state": {"method": "r²SCAN", "program": "dft", "energy_above_hull_meV_per_atom": 13, "magnetic_order": "none"}, "notes_on_the_results": {"notes": ["Without the coupling, the valence edge at Γ has three levels within 132 meV. With it, the second pair of levels there lies 77 meV lower than the first, and the third 457 meV lower. That fits one threefold level which the crystal field has split, with a split-off energy of 404 meV, though the levels' orbitals weren't examined.", "Without the coupling, the conduction edge at Γ has three levels within 296 meV. With it, the second pair of levels there lies 268 meV higher than the first, and the third 296 meV higher. The closest fit to one threefold level has a split-off energy of 12 meV. That doesn't count as a value, since unrelated levels can fit so small an energy by chance.", "Spins at the valence edge: the band's two branches lie within 1 meV of each other. Near Γ they have no splitting that is linear in k, or one with a coefficient under 0.05 eV Å.", "Spins at the conduction edge: the band's two branches lie within 1 meV of each other. Near Γ they have no splitting that is linear in k, or one with a coefficient under 0.05 eV Å."]}, "run_times": {"this_property": ["r²SCAN+SOC single point with band energies (16 atoms, 36 k-points, with a search for the band edges over many further k-points): 89 s on 16 vCPUs (AMD EPYC)."]}}